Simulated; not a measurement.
{"formula": "SrMgAu2Si", "space_group": "I-4m2", "property": "electric field gradients and quadrupole couplings", "method": {"name": "r²SCAN", "program": "dft", "known_error": "These runs use's own PAW data, which differ from the ground state's."}, "notes": ["The gradients are for atoms at rest. Vzz is the tensor's principal value of largest size. A coupling is the size of eQVzz/h, for the isotope's tabulated quadrupole moment Q (Stone, IAEA, INDC(NDS)-0833, 2021).", "Spin–orbit coupling is left out, which can move the gradients at and beside Au. In our tests it moved some heavy elements' by next to nothing, and Bi's in Bi₂Se₃ by over half."], "caution": "Some of these results are doubtful; see the notes after them.", "values": {"sites": {"Sr": {"Vzz_1e21_V_per_m2": 4.11, "asymmetry": 0.0, "isotope": "87Sr", "quadrupole_coupling_size_MHz": 30.3, "highest_NQR_line_MHz": 5.05}, "Mg": {"Vzz_1e21_V_per_m2": 0.85, "asymmetry": 0.0, "isotope": "25Mg", "quadrupole_coupling_size_MHz": 4.08, "highest_NQR_line_MHz": 1.23}, "Au": {"Vzz_1e21_V_per_m2": 28.8, "asymmetry": 0.35, "Vzz_axis": "at right angles to c", "isotope": "197Au", "quadrupole_coupling_size_MHz": 381, "highest_NQR_line_MHz": 194}, "Si": {"Vzz_1e21_V_per_m2": null}}}, "structure": {"cell": {"a": 4.384, "c": 11.262}, "sites": [["Sr", "2a", 0, 0, 0], ["Mg", "2c", 0, 0.5, 0.25], ["Au", "4e", 0, 0, 0.3753], ["Si", "2d", 0, 0.5, 0.75]], "relaxed_in": "r²SCAN", "starting_structure": "a calculated one from the Open Quantum Materials Database"}, "ground_state": {"method": "r²SCAN", "program": "dft", "energy_above_hull_meV_per_atom": 99, "magnetic_order": "none"}, "notes_on_the_results": {"notes": ["In 10²¹ V/m², Vzz comes out as +0.02 (asymmetry 0.00) at Si. That isn't given as a value, since it changes much with the k-points.", "By Löwdin's projections in the DFT code, Au's d orbitals hold 9.67 electrons, and dxy + dx²−y² − (dxz + dyz)/2 − dz² is −0.02, with z along the axis of Vzz. These counts move charge from anions to cations, so they compare only between sites with like neighbours, and to about 0.03 electron. A positive imbalance makes Vzz more positive, but uneven p orbitals, which aren't counted, often outweigh it.", "The gradient at Au is less sure than the known error says. Those of linear gold(I) were 11 to 38% too small, and those of square-planar gold(III) up to 1.9 mm/s off, most of all where the measured one is near zero.", "At Sr and Mg, a coarser mesh of k-points may change the gradient by up to a quarter, or by 0.04 × 10²¹ V/m² where it is small."]}, "run_times": {"this_property": ["r²SCAN single point with electric field gradients (5 atoms, 4,000 k-points): 1.8 min on 4 vCPUs (Intel Xeon).", "r²SCAN single point with electric field gradients on a coarser k-mesh as a check (5 atoms, 1,728 k-points): 54 s on 4 vCPUs (Intel Xeon).", "r²SCAN single point (5 atoms, 864 k-points): 15 s on 4 vCPUs (AMD EPYC).", "Together these used 12 vCPU-minutes."]}}